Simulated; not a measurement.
{"formula": "CdIn2S4", "space_group": "Fd-3m", "property": "relaxed structure and ground state", "method": {"name": "vdW-DF2", "program": "VASP 6.6.1", "in_general": "The crystal is relaxed with density functional theory in VASP, a plane-wave PAW code, using vdW-DF2, a nonlocal van der Waals functional, with spin. DFT starts from a learned potential's guess (PET-MAD or PET-OMat) where that lies near the starting structure, and from the starting structure too where the guess goes far. A few collinear magnetic orders are tried wherever a moment survives, and the relaxation keeps the starting symmetry unless such an order lowers it. All this is at 0 K, for perfectly ordered crystals, without zero-point energy, spin–orbit coupling or a Hubbard U. VASP gives the energies, forces and stresses, and our own optimiser moves the atoms and the cell, with the stress corrected for the finite cutoff.", "caveats": ["It is calculated as a normal spinel, with all the Cd on the tetrahedral sites. Real samples can be partly inverted."]}, "values": {"volume_Å3_per_atom": 25.71, "density_g_per_cm3": 4.34, "formation_energy_eV_per_atom": -0.639, "band_gap_eV": 0.44, "least_direct_gap_eV": 0.52, "magnetic_order": "none"}, "structure": {"origin_choice": 2, "cell": {"a": 11.292}, "sites": [["Cd", "8a", 0.125, 0.125, 0.125], ["In", "16d", 0.5, 0.5, 0.5], ["S", "32e", 0.2596, 0.2596, 0.2596]], "relaxed_in": "vdW-DF2", "starting_structure": "a measured one from the Crystallography Open Database", "before_relaxation": {"space_group": "Fd-3m", "origin_choice": 2, "cell": {"a": 10.797}, "sites": [["Cd", "8a", 0.125, 0.125, 0.125], ["In", "16d", 0.5, 0.5, 0.5], ["S", "32e", 0.261, 0.261, 0.261]]}}, "measured": ["Measured at an unlisted temperature: a = 10.797 Å (Hahn and Klingler, Zeitschrift für anorganische und allgemeine Chemie, 1950; COD 9012323). The relaxed volume is 14.4% larger. In the measured cell, the relaxed fractional coordinates put every atom within 0.03 Å of its measured place."], "notes_on_the_results": {"notes": ["Relaxed CdIn₂S₄: space group Fd-3m, 14 atoms in the primitive cell, 25.71 Å³ per atom, 4.34 g/cm³", "Neighbours: Cd has 4 S at 2.63 Å [CdS₄ tetrahedron]. In has 6 S at 2.72 Å [InS₆ octahedron, angles 85 to 95°]. S has 1 Cd at 2.63 Å and 3 In at 2.72 Å. The shortest In–In distance is 3.99 Å.", "Formation energy: −0.639 eV per atom, from hcp Cd (space group P6_3/mmc), tetragonal In (space group I4/mmm) and orthorhombic S₈ (space group Fddd).", "Magnetism: no moments survive from a start with parallel spins.", "Band gap (vdW-DF2): 0.44 eV, indirect, from a point near k = (0.57, 0.57, 0) to Γ. The least direct gap is 0.52 eV, at Γ. Here k is in the reciprocal axes of the conventional cell."]}, "run_times": {"this_calculation": ["VASP, vdW-DF2 single point, 2 runs (14 atoms): 49 s (16 k-points, spin-polarised, light settings) and 82 s (4×4×4 k-mesh) on 16 vCPUs (AMD EPYC).", "The learned potential PET-OMat, finite-difference Hessian to precondition DFT's relaxation (14 atoms): 11 s on 4 vCPUs (AMD EPYC).", "VASP, vdW-DF2 relaxation (14 atoms, 3×3×3 k-mesh, 3 steps): 2.0 min on 16 vCPUs (Intel Xeon).", "VASP, vdW-DF2 single point with band energies (14 atoms, 4×4×4 k-mesh, bands at 42 k-points): 4.9 min on 16 vCPUs (Intel Xeon).", "Together these used 2.5 vCPU-hours."]}}